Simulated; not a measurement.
{"formula": "Rb3CaMn2Cl9", "space_group": "P-3m1", "property": "effective masses", "method": {"name": "r²SCAN+U+rVV10 without spin–orbit coupling or phonons, as the bare bands' conductivity masses, averaged over each edge's carriers at 300 K", "program": "The DFT code and BoltzTraP2 26.3.1"}, "notes": ["A carrier's mass is the harmonic mean over directions.", "The distance to the next band is the least at one k-point, among the states within 0.1 eV of the edge.", "Spin–orbit coupling splits a degenerate valence top, and can make the holes' density-of-states mass lighter.", "The moments are held in their order, which a real crystal may have lost at 300 K. Another order, even of nearly the same energy, can halve or double a heavy mass.", "These masses can depend strongly on the U, and with the same U two codes differed by a quarter in one of our tests. Real carriers in such a crystal may hop as small polarons, which are left out.", "The remaining notes are on the crystal's structure and ground state.", "In our tests on five chlorides and bromides, the gap in r²SCAN with a U was up to 1.5 eV too narrow.", "r²SCAN+U+rVV10 can choose the wrong magnetic order, or give one to a crystal that really has none."], "caution": "Some of these results are doubtful; see the notes after them.", "values": {"electron_mass_mₑ": 6.0, "electron_masses_by_direction_mₑ": {"in the ab plane": 4.3, "along c": 26}, "electron_density_of_states_mass_mₑ": 8.6, "effective_density_of_conduction_states_at_300_K_per_cm3": 6.3e+20, "conduction_bottom_at": "Γ", "distance_to_the_next_conduction_band_of_its_spin_eV": 0.0, "hole_mass_mₑ": 6.3, "hole_masses_by_direction_mₑ": {"in the ab plane": 4.9, "along c": 14}, "hole_density_of_states_mass_mₑ": 11, "effective_density_of_valence_states_at_300_K_per_cm3": 8.8e+20, "valence_top_at": "A", "distance_to_the_next_valence_band_of_its_spin_eV": 0.0}, "structure": {"cell": {"a": 7.247, "c": 8.896}, "sites": [["Rb", "1a", 0, 0, 0], ["Rb", "2d", "1/3", "2/3", 0.3282], ["Ca", "1b", 0, 0, 0.5], ["Mn", "2d", "1/3", "2/3", 0.8398], ["Cl", "3e", 0.5, 0, 0], ["Cl", "6i", 0.1717, 0.8283, 0.6749]], "relaxed_in": "r²SCAN+U+rVV10 (U = 1.7 eV on Mn)", "starting_structure": "a calculated one from the Alexandria database"}, "ground_state": {"method": "r²SCAN+U+rVV10", "program": "dft", "energy_above_hull_meV_per_atom": 7, "magnetic_order": "antiferromagnetic"}, "notes_on_the_results": {"notes": ["Two bands of one spin meet at the valence top, to within 5 meV."], "on_the_method": {"known_error": "We have no test on magnets or on bands as narrow as its electrons' and holes', whose masses depend strongly on the functional and the U, and whose real carriers often hop as small polarons."}}, "run_times": {"this_property": ["r²SCAN+U+rVV10 single point with band energies, 5 runs (15 atoms, 5×5×5 k-mesh, spin-polarised): from 41 s (bands at 24 k-points) to 1.8 min (bands at 320 k-points) on 16 vCPUs, summing to 6.2 min.", "BoltzTraP2, band interpolation and Boltzmann transport (15 atoms, 12 bands, 255 irreducible k-points): 4 s on 4 vCPUs (AMD EPYC).", "Together these used 1.7 vCPU-hours."]}}